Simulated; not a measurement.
{"step": "NiCp(NO)* → Ni(NO)* + (Cp)*", "covered_by": "(Cp)*, 3 in the cell, or 1.9 a nm²", "abbreviations": {"Cp": "cyclopentadienyl, C5H5"}, "face": "NiSi(111)", "about": "Part of a network of reactions for the thermal atomic layer deposition of NiSi on itself. The slab was cut from the crystal at rev-vdW-DF2's lattice (a = 5.156, b = 3.364, c = 5.600 Å), and is 8.2 Å thick, with its lowest 57% of atoms held and Ni and Si outermost. In rev-vdW-DF2 it had the lowest surface energy, by only 1 to 3%, of 39 endings of 9 low-index faces that aren't polar, each in its smallest cell, at chemical potentials midway between those of the film's equilibria with its two neighbouring solids. In rev-vdW-DF2's tests of this slab with Cl, CO and an adatom, a finer k-mesh than the energies' moved an energy of adsorption by up to 0.01 eV (0.8%), a wider cell (where the site was the same) by 0.009 eV (0.7%), and more held layers by 0.03 eV (2.3%), where the percentages are of those energies' mean size.", "method": "Plane-wave PAW DFT in our DFT code. rev-vdW-DF2 made the structures and vibrations, from starts that learned potentials proposed, and r²SCAN+rVV10, optB88-vdW and RPBE are single points on those structures. optB88-vdW is close kin to rev-vdW-DF2, so their agreement shows little. RPBE has no dispersion, so it binds large fragments too weakly, to the slab and to each other. A star marks what is adsorbed. Energies are electronic, with no zero-point energy unless they say so. PET-MAD ran with D3 dispersion. The slab is Ni56Si64, with its lowest 68 atoms held, in a cell of 1.54 nm² by 27.5 Å, with a dipole correction. Its k-mesh is 2×2 shifted for structures and 3×3 shifted for energies, which are extrapolated from a Gaussian smearing of 0.2 eV. Each energy had a search for lower electronic states. rev-vdW-DF2's also tested for a magnet, and the other methods have spin only where it found one. In a bond or a structure the slab's atoms are marked (s) and the layer's (l), and z is from the slab's highest atom under the layer alone. Atoms count as bonded within 1.22 times the sum of their covalent radii plus 0.1 Å, and hollows of different stacking aren't told apart. Wavenumbers are with the slab held still, so by the reduced mass the stretch of a bond to one of its atoms is too low, by up to about half where that atom is much the lighter. The layer is held still too, so the stretch of a heavy atom's bond to one of its light atoms can be several times too low. The layer's copies are spectators, and whatever the equation names is added to them. Every structure has that same count, which stay whole on the slab but are arranged anew, and its energy is taken against the layer alone, as its own search arranged it, which needn't be the lowest way. What is added can squeeze the spectators into the rest of a small cell, which can cost more than on a wide face at this coverage. Only a metal atom that is added, bare or in a complex, may bond to spectators, and not if one of its ligands is their like. Any other bond to one counts as another species, and so as another step. Whether such a layer would form, or last at a process's temperature, isn't tested here. Each reactant and product is at its lowest found, in a cell of its own with the whole layer. But NiCp(NO)* was sought by landing the free molecule, so a lower form may lie behind a barrier. A path may pass through such a form, and the values still count from the given one.", "the_layer_alone_in_rev-vdW-DF2": {"copies_by_their_bonds": {"C to 1 Si (×3)": 3}}, "search": "The learned potential PET-MAD began 64 scans, tried tops in 96 further arrangements of the spectators, and refined the lowest. DFT tried 5 of its lowest paths, and a lower one may exist. Moves between sites, of the spectators too, are taken to be faster than the step.", "known_errors": ["Against 15 barriers of small molecules on Ru, Rh, Ir and NiAl, derived from measurements (three are those of functionals that match molecular beams, one of them RPBE), the mean absolute error was 0.41 eV (46% of the mean size) in rev-vdW-DF2, 0.50 (55%) in r²SCAN+rVV10, 0.35 (39%) in optB88-vdW and 0.16 (18%) in RPBE. On average rev-vdW-DF2 put the 7 from the gas 0.56 eV (77%) too low, the 5 splittings on the surface 0.29 eV (31%) too low and the 3 recombinations 0.28 eV (22%) too high. In rev-vdW-DF2, 29 differences between them of over 0.2 eV (0.87 on average) were 58% off, and 86% had the right sign. So rev-vdW-DF2 missed our pass mark (0.2 eV and 25%, with differences under 50% off and 85% right in sign). RPBE met it. Trends between faces are barely tested. No measured case had a halogen, a precursor or a large ligand, or was on Mo or a silicide.", "In all 26 whole reactions that were checked against tabulated enthalpies (of metal halides, carbonyls and RuO₄), all four methods put the way from the gaseous precursor to the film too far uphill, by a mean 1.6 to 1.9 eV a molecule (47% to 57% of the mean size). Their spread doesn't show this error, and how it's shared among the steps is unknown.", "That check is of clean faces. Among spectators only two values were checked, water's binding among O on Ru and CO's barrier to burning among O on Rh (with 0.44 of a layer, against the measured 0.5), and the mean absolute error was 0.18 eV (20% of the mean size) in rev-vdW-DF2, 0.33 (37%) in r²SCAN+rVV10, 0.18 (21%) in optB88-vdW and 0.27 (30%) in RPBE. These are too few for a pass.", "A lower arrangement may exist. A fragment that is no step's reactant has seldom had such a start.", "Of 161 random states and tops on covered faces, a search twice as long from another seed found one lower by over 0.1 eV for 29 (18%), by 1.12 eV at most, and only a higher one for 25. It found one for 1 of the 2 that had none.", "In 14 random cases with no spin in the narrower cells, VASP's r²SCAN+rVV10 gave the saddles' heights over their two ends within 0.008 eV of this program's on average (1.0% of their mean size), and 0.04 eV at worst."], "outcome": "On the lowest proposed path DFT couldn't converge this step's saddle, so the barrier is only an estimate, which may be too high or too low. The top is no stationary point: DFT relaxed it with its reacting coordinates held where PET-MAD's path was highest, and with springs on any other bond within the adsorbate that was about to part. Its distances from the slab were held too, as a first relaxation slid away from that point or was otherwise unsound. ", "top_above_the_reactants_eV": {"clean": {"rev-vdW-DF2": 1.15, "r²SCAN+rVV10": 1.25, "optB88-vdW": 1.18, "RPBE": 1.53}}, "top_above_the_free_molecule_eV": {"clean": {"rev-vdW-DF2": -1.62, "r²SCAN+rVV10": -2.02, "optB88-vdW": -1.68, "RPBE": 0.2}}, "entrance": "PET-MAD pressed the molecule through the layer onto the slab and lifted it off in several ways, and DFT relaxed only the highest point of the lowest one or two, with the height of its centre held and springs that keep its bonds from stretching far, which can raise it. A point whose layer then moved by over 0.8 Å is passed over, so the easiest way in may be lower. It lay 5.2 Å from the slab, and at -0.29 eV against the free molecule in rev-vdW-DF2. So no clear barrier over the gas was seen, but the potential may hide one further in. The layer moved by up to 0.6 Å in that relaxation, so a point further in may lie higher.", "in_rev-vdW-DF2": {"apart": {"NiCp(NO)*": "Ni to 1 Ni and 2 Si; N to 2 Si; O to 1 Si"}, "at_the_top": {"bonds_to_the_slab_Å": {"Ni1–Si(s)": [2.21, 2.22, 2.53], "Ni1–Ni(s)": [2.52, 2.61], "C2–Si(s)": [2.07], "N12–Si(s)": [1.77, 1.83], "O13–Si(s)": [1.76]}, "own_bonds_Å": {"C2–C4": 1.47, "C4–C6": 1.38, "C6–C8": 1.44, "C2–C10": 1.48, "C8–C10": 1.37, "Ni1–N12": 2.11, "N12–O13": 1.5}, "bader_charge_e": -2.95, "bader_charges_e": {"Ni1": -0.11, "C2": -0.46, "C4": -0.08, "C6": -0.04, "C8": -0.04, "C10": -0.07, "N12": -1.34, "O13": -0.95}, "work_function_eV": {"the_layer_alone": 3.72, "with_it": 4.08}, "wavenumbers_cm-1": "49 67 80 105 118 145 172 204 241 251 350 402 505 564 596 604 692 704 718 804 809 823 865 891 955 989 1032 1075 1102 1228 1279 1377 1401 1507 3068 3104 3119 3138 3142", "to_the_nearest_spectators_Å": ["H3–H(l) 2.09", "H5–H(l) 2.28", "H5–H(l) 2.28"]}}, "notes": ["Some of the clean face's values are from a cell of another width."], "notes_on_the_results": {"doubts": ["The top, with the layer, moves an atom of the slab by about 1.13 Å, so it doesn't simply lie on the face as that was cut."]}, "run_times": ["a search for a fragment's layers with the learned potential PET-MAD (200 atoms): 3,803 s on 16 vCPUs (AMD EPYC).", "anneals by molecular dynamics, and relaxations with a learned potential, and not DFT (150 atoms): 98 s on one shared H100.", "relaxations with a learned potential, and not DFT (150 atoms): 2 s on one shared H100.", "rev-vdW-DF2 relaxation of a slab in our DFT code, 5 runs (150 atoms): 101 to 250 s each on 16 vCPUs (AMD EPYC, Intel Xeon).", "rev-vdW-DF2 single point on a slab in our DFT code, with a search for lower electronic states, 3 runs (150 to 163 atoms): 179 to 2,423 s each on 16 vCPUs (AMD EPYC, Intel Xeon).", "a search for a fragment's poses with the learned potential PET-MAD (133 atoms): 1,973 s on 16 vCPUs (Intel Xeon).", "a search for a step's saddles with the learned potential PET-MAD, 2 runs (133 to 163 atoms): 5,323 to 6,562 s each on 16 vCPUs (AMD EPYC, Intel Xeon).", "a search for a fragment's poses among spectators with the learned potential PET-MAD (163 atoms): 2,649 s on 16 vCPUs (AMD EPYC).", "rev-vdW-DF2 search for a saddle and its ends in our DFT code, with the learned potential PET-MAD choosing the steps (163 atoms): 2,632 s on 16 vCPUs (AMD EPYC).", "r²SCAN+rVV10 single point on a slab in our DFT code, with a search for lower electronic states, 2 runs (150 to 163 atoms): 307 to 349 s each on 16 vCPUs (AMD EPYC).", "optB88-vdW single point on a slab in our DFT code, with a search for lower electronic states, 2 runs (150 to 163 atoms): 88 to 127 s each on 16 vCPUs (AMD EPYC).", "RPBE single point on a slab in our DFT code, with a search for lower electronic states, 2 runs (150 to 163 atoms): 64 to 138 s each on 16 vCPUs (AMD EPYC, Intel Xeon).", "rev-vdW-DF2 relaxation of a held top in our DFT code, with the learned potential PET-MAD choosing the steps (163 atoms): 117 s on 16 vCPUs (AMD EPYC).", "rev-vdW-DF2 force constants of an adsorbate by finite differences in our DFT code, 3 runs (163 atoms): 928 to 1,845 s each on 16 vCPUs (AMD EPYC, Intel Xeon)."]}